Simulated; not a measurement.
{"formula": "Y3AlTe6", "space_group": "Cmc2_1", "property": "spin–orbit splittings at the band edges", "method": {"name": "r²SCAN with spin–orbit coupling", "program": "dft", "known_error": "In our tests on 11 semiconductors with no atom heavier than tellurium, r²SCAN's split-off energies were typically 5% under the measured ones (in Carrier and Wei, arXiv:cond-mat/0403409), while its gaps are usually too narrow, and its spin splittings have had only one test against measurement (Sakano et al., arXiv:1205.3005)."}, "notes": ["The bands, and so the gap, were made self-consistent with spin–orbit coupling, with no atom moved.", "Coordinates of k are in the reciprocal axes of the conventional cell.", "The remaining notes are on the crystal's structure and ground state.", "The gap in r²SCAN+rVV10 is typically 20 to 30% too narrow, by our tests.", "With spin–orbit coupling a gap in r²SCAN+rVV10 is usually too narrow, so it needn't be nearer the real one than the gap without."], "caution": "The crystal's structure or ground state is in some doubt; see the notes after the results.", "structure": {"cell": {"a": 12.063, "b": 14.838, "c": 7.194}, "sites": [["Y", "4a", 0, 0.0947, 0], ["Y", "8b", 0.1806, 0.4031, 0.1102], ["Al", "4a", 0, 0.2943, 0.6467], ["Te", "4a", 0, 0.2791, 0.2856], ["Te", "4a", 0, 0.4589, 0.791], ["Te", "8b", 0.164, 0.0387, 0.3029], ["Te", "8b", 0.1698, 0.2303, 0.8287]], "relaxed_in": "r²SCAN+rVV10", "starting_structure": "a calculated one from the Alexandria database"}, "values": {"r²SCAN_gap_without_the_coupling_eV": 1.36, "r²SCAN_gap_with_the_coupling_eV": 1.21, "valence_top_at": "Γ", "conduction_bottom_at": "zone-boundary point k = (0, 1, 0)", "valence_spin_splitting_meV": 0, "valence_spin_splitting_coefficient_α_eV_Å": "under 0.05", "conduction_spin_splitting_meV": 0, "conduction_spin_splitting_coefficient_α_eV_Å": 0.07}, "ground_state": {"method": "r²SCAN+rVV10", "program": "dft", "energy_above_hull_meV_per_atom": 42, "magnetic_order": "none"}, "notes_on_the_results": {"notes": ["Without the coupling, neither edge is a threefold level that lies clear of the other bands, so no split-off energy is given.", "Spins at the valence edge: the band's two branches lie within 1 meV of each other. Near Γ they have no splitting that is linear in k, or one with a coefficient under 0.05 eV Å. The fit gives about 0.036, which is too small to be resolved here.", "Spins at the conduction edge: the band's two branches lie within 1 meV of each other. Near the zone-boundary point k = (0, 1, 0) they part by 2αk, with a linear coefficient α of 0.07 eV Å along [1 0 0] and next to nothing across it. The spins keep mostly to one axis, along [0 1 0]. Their component along it makes up 97% of their squared length, with each direction of k weighted by its splitting squared. Rashba's pattern makes up 68% of the spins' squared length, with the same weights.", "The remaining notes are on the crystal's structure and ground state.", "The ground state's band edges weren't searched for again with spin–orbit coupling, so its gap with that may be too wide."]}, "run_times": {"this_property": ["r²SCAN single point (20 atoms, 16 k-points): 17 s on 4 vCPUs (AMD EPYC).", "r²SCAN single point (20 atoms, 72 k-points): 19 s on 16 vCPUs (AMD EPYC).", "r²SCAN single point with band energies, 2 runs (20 atoms, 16 k-points): 19 s (bands at 23 k-points) and 25 s (bands at 46 k-points) on 16 vCPUs (AMD EPYC).", "r²SCAN+SOC single point with band energies (20 atoms, 16 k-points, with a search for the band edges over many further k-points): 2.5 min on 16 vCPUs (AMD EPYC).", "Together these used 58 vCPU-minutes."]}}